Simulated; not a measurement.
{"material": "amorphous Si₇₃B₂₇ oxynitride with 73% N", "nominal_atomic_percent": {"B": 11.41, "N": 42.15, "O": 15.59, "Si": 30.85}, "how_its_cells_were_made": "The learned potential PET-MAD-S 1.6 cooled 6 melts of about 98 atoms (starting temperature 3800 to 4500 K) at 110 to 120 K/ps, with its pressure corrected to DFT's, to 45% of their starting temperature, and then to 300 K in a few ps. VASP, in r²SCAN+rVV10 without spin, then relaxed each glass's atoms and volume at 0 K. Springs kept the hot anions from pairing. So fast a quench leaves more disorder than a real glass has, and the composition may really crystallise or unmix.", "cell": "Number 4 of 6. One cell's values scatter about the glass's.", "atoms_in_the_cell": {"B": 11, "N": 41, "O": 15, "Si": 30}, "structure": {"method": "A learned potential's quench, last relaxed in r²SCAN+rVV10 by our DFT code.", "cubic_cell_side_angstrom": 10.25, "positions_angstrom": {"B": [[10.2, 10.14, 5.65], [3.65, 2.77, 6.24], [7.78, 2.78, 4.68], [4.82, 6.61, 4.04], [6.41, 8.08, 2.59], [9.11, 8.67, 9.06], [9.52, 0.12, 7.65], [2.31, 5.99, 2.93], [7.78, 0.36, 6.0], [0.88, 4.37, 3.99], [4.68, 3.78, 10.11]], "N": [[6.96, 1.21, 0.73], [3.84, 0.06, 0.19], [5.62, 0.57, 3.42], [1.35, 9.17, 0.45], [6.06, 8.82, 1.38], [7.76, 4.28, 4.76], [3.87, 7.53, 10.15], [2.6, 6.62, 5.96], [7.75, 2.51, 3.23], [1.26, 9.44, 5.5], [1.97, 0.9, 8.73], [6.25, 1.71, 8.27], [7.63, 1.92, 5.78], [8.17, 0.04, 7.48], [0.2, 6.92, 6.47], [6.15, 9.34, 9.23], [5.35, 7.9, 3.56], [1.04, 3.33, 8.12], [6.31, 10.09, 6.14], [2.54, 5.67, 9.05], [3.56, 3.07, 9.52], [8.91, 9.84, 5.07], [4.43, 4.99, 0.75], [8.77, 9.21, 0.14], [8.95, 5.05, 2.19], [5.31, 5.81, 5.18], [3.74, 5.98, 3.25], [1.88, 5.74, 1.58], [1.18, 5.81, 3.82], [3.7, 3.09, 2.8], [4.95, 2.31, 5.83], [6.11, 3.71, 10.06], [7.83, 7.7, 2.87], [6.19, 4.75, 2.48], [10.19, 9.37, 8.4], [0.02, 0.95, 6.7], [2.53, 1.85, 6.17], [2.39, 8.4, 7.99], [3.48, 4.13, 6.87], [0.86, 3.5, 2.83], [3.89, 9.96, 4.98]], "O": [[2.17, 1.44, 1.24], [8.62, 7.53, 8.56], [8.05, 10.22, 2.57], [0.71, 4.2, 5.36], [6.49, 4.21, 7.05], [9.25, 5.09, 8.14], [7.23, 6.3, 0.54], [8.62, 2.79, 9.26], [10.19, 8.99, 2.72], [4.6, 6.62, 7.61], [3.19, 9.24, 2.54], [9.83, 7.08, 0.98], [1.86, 1.14, 3.7], [0.23, 4.21, 0.15], [7.75, 6.45, 6.4]], "Si": [[4.89, 8.91, 0.08], [1.13, 5.82, 5.53], [4.54, 9.42, 3.48], [10.11, 8.7, 1.12], [3.08, 1.48, 9.86], [9.85, 3.83, 8.95], [4.03, 5.72, 6.35], [6.85, 5.25, 5.82], [6.37, 2.6, 6.79], [6.98, 1.19, 2.5], [6.21, 5.09, 0.81], [8.43, 6.6, 1.67], [7.18, 9.74, 0.39], [2.21, 2.4, 2.73], [3.07, 6.04, 0.4], [7.06, 2.32, 9.65], [0.38, 4.73, 1.66], [3.37, 7.13, 8.53], [6.53, 0.01, 7.84], [2.4, 0.45, 5.1], [9.04, 6.51, 7.37], [7.72, 4.21, 3.07], [1.31, 1.8, 7.36], [8.75, 9.11, 3.51], [2.56, 10.0, 1.29], [2.57, 4.1, 8.37], [4.44, 4.51, 2.59], [1.51, 9.52, 8.98], [5.26, 0.75, 5.15], [1.61, 8.03, 6.48]]}}, "density": {"method": "The volume that VASP's r²SCAN+rVV10 gave after the learned potential's quench.", "known_error": "It was 4% from the measured density (root mean square) in 45 oxide glasses and dense films.", "g_per_cm3": 2.74}, "thermal_conductivity": {"method": "Calculated by the harmonic theory of Allen and Feldman, in r²SCAN+rVV10 without spin, by our plane-wave PAW DFT code. That relaxed the cell's atoms again at its volume, to 0.003 eV/Å, and found its force constants by perturbation theory, at 500 eV and Γ. They were interpolated to 4×4×4 wavevectors, with the long-ranged forces of the Born charges. A mode's diffusivity sums its couplings to the others by the heat flux, and we gave that sum's delta function a Gaussian's standard deviation of 2.1 meV, which is four spacings of the lower half of the modes. The modes have Bose–Einstein statistics, and the structure is frozen at every temperature. Anharmonicity, the long free paths of sound waves, any electrons' heat and a film's interfaces are left out.", "known_error": "It usually reads low, and it failed its check on films. For about 55 bulk oxide glasses at room temperature, it gave a median 0.8 of the measured value, and 0.65 to 1.1 for eight in ten. About a quarter of those were measured as diffusivities, which we multiplied by our own heat capacities. For 19 oxide and nitride films the median was 0.8 too, but that range was 0.5 to 1.6, and it predicted the changes between one laboratory's films no better than assuming none. In–Zn and In–Ga–Zn oxides read 0.45 to 0.75, and no oxide of Hf or Zr could be checked. Other temperatures are nearly unchecked, and the cold values can be much lower still, as Si₃N₄'s was at 100 K.", "cautions": ["Some of these results are doubtful; see the notes after them."], "at_300_k_w_per_m_k": 1.21, "along_x_y_and_z_at_300_k_w_per_m_k": [1.18, 1.23, 1.22], "by_temperature_w_per_m_k": {"100 K": 0.444, "150 K": 0.712, "200 K": 0.922, "250 K": 1.08, "300 K": 1.21, "400 K": 1.39, "500 K": 1.5, "600 K": 1.57}, "notes_on_the_results": {"cautions": ["In this cell, halving or doubling the Gaussian changes the value at 100 K by 16%."]}}, "dielectric_response": {"method": "Perturbation theory in r²SCAN+rVV10 by our DFT code, on a shifted 2×2×2 mesh, with the ions' part from the harmonic modes at Γ. One soft mode can dominate that part in a cell.", "known_error": "These weren't themselves checked against measurements. In 356 oxide cells both constants were a median 2% above those of a method in VASP, whose static constant erred by about 25% against measured oxides. That one was 1.6 to 1.8 times too high for five of nine films with much La or Zr, and only 0.4 to 0.6 of the four highest measured constants, those of Nb₂O₅, SrTa₂O₆, LaLuO₃ and a bismuth borate.", "electronic_dielectric_constant": 3.47, "static_dielectric_constant": 6.52, "mean_born_charges_e": {"B": 2.02, "N": -2.25, "O": -1.9, "Si": 3.28}}, "run_times": ["r²SCAN+rVV10 relaxation, perturbation theory with a field and Allen–Feldman sums in our DFT code (97 atoms): 380 s on 16 vCPUs (AMD EPYC)."]}